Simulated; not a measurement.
{"formula": "FrMgCoF6", "space_group": "Imma", "property": "relaxed structure and formation energy", "method": {"name": "r²SCAN+U (U = 2.3 eV on Co)", "program": "dft", "known_error": "On oxides and halides with a U in our tests, it missed measured formation enthalpies by 0.03 eV per atom and volumes by 1% on average."}, "notes": ["DFT took every step of the relaxation. No distortion of lower symmetry was looked for, except any that an order of spins or orbitals brings, so the crystal may be unstable against one.", "The values with spin–orbit coupling rest on a further run, with no atom moved and the spins started along c. All the others leave it out.", "The hull is built from a list of measured and predicted phases of these elements, in the same method. Most of those were relaxed by a learned potential and then loosely by DFT, which in a few left the potential's cell as it was.", "The energies of the metals with a U, and of O₂, F₂ and Cl₂, each have a shift that is fitted to measured formation enthalpies.", "In our tests on fluorides of Cr and Co, the method favoured the metal's higher valence by about 0.2 eV per metal atom, which bears on the energy above the hull.", "A label such as F1 counts that element's sites, in the structure's order.", "Our list of phases has no other structure of this formula, so none was compared.", "Nearly all the compounds of Fr from which the hull is built are copies of like elements' compounds, so a missing competing phase is likelier than usual.", "Francium has no stable isotope, so this crystal is radioactive.", "In our tests on five chlorides and bromides, the gap in r²SCAN with a U was up to 1.5 eV too narrow. We have tested no fluoride, whose gap may be several eV too narrow.", "r²SCAN+U can choose the wrong magnetic order, or give one to a crystal that really has none."], "caution": "Some of these results are doubtful; see the notes after them.", "structure": {"cell": {"a": 7.357, "b": 7.284, "c": 10.258}, "sites": [["Fr", "4e", 0, 0.25, 0.6311], ["Mg", "4a", 0, 0, 0], ["Co", "4c", 0.25, 0.25, 0.25], ["F", "4e", 0, 0.25, 0.3162], ["F", "4e", 0, 0.25, 0.9347], ["F", "16j", 0.1949, 0.0617, 0.1293]], "relaxed_in": "r²SCAN+U (U = 2.3 eV on Co)", "before_relaxation": {"source": "a guess, made by putting other elements into another crystal's structure, with its cell estimated from like compounds, by learned potentials and a fit to DFT's volumes", "space_group": "Imma", "cell": {"a": 7.123, "b": 7.205, "c": 10.214}, "sites": [["Fr", "4e", 0, 0.25, 0.6317], ["Mg", "4a", 0, 0, 0], ["Co", "4c", 0.25, 0.25, 0.25], ["F", "4e", 0, 0.25, 0.3106], ["F", "4e", 0, 0.25, 0.9269], ["F", "16j", 0.2026, 0.0655, 0.1283]]}}, "values": {"formation_energy_eV_per_atom": -2.971, "energy_above_hull_meV_per_atom": 0, "band_gap_eV": 2.53, "gap_is_direct": false, "least_direct_gap_eV": 2.56, "density_g_per_cm3": 5.08, "volume_Å3_per_atom": 15.27, "magnetic_order": "antiferromagnetic", "kind_of_order_is_decided_in_this_method": true, "net_moment_μB_per_formula_unit": 0.0, "formation_energy_with_spin_orbit_eV_per_atom": -2.971, "band_gap_with_spin_orbit_eV": 2.47, "dimensions_of_bonding": 3, "is_polar": false, "nearest_neighbours_Å": {"Co–F": 1.89, "Mg–F": 1.94, "Fr–F": 3.11}, "neighbours": {"Fr": "18 F (6 at 3.11 to 3.23 and 12 at 3.64 to 3.75 Å)", "Mg": "6 F (2 at 1.94 and 4 at 2.00 Å) [MgF₆ octahedron]", "Co": "6 F (4 at 1.89 and 2 at 1.96 Å) [CoF₆ octahedron]", "F1": "2 Co at 1.96 Å (139° apart) and 3 Fr (1 at 3.23 and 2 at 3.68 Å)", "F2": "2 Mg at 1.94 Å (140° apart) and 1 Fr at 3.11 Å", "F3": "1 Co at 1.89 Å, 1 Mg at 2.00 Å and 3 Fr (1 at 3.19, 1 at 3.64 and 1 at 3.75 Å)"}, "shortest_distances_of_other_pairs_Å": {"Mg–Mg": 3.64, "Mg–Co": 3.64, "Co–Co": 3.68}, "lowest_mixture_of_other_formulas": [{"formula": "FrCoF4", "space_group": "P4/nmm", "share_of_atoms": 0.667, "formation_energy_eV_per_atom": -2.507, "structure_is_by_analogy": true}, {"formula": "MgF2", "space_group": "P4_2/mnm", "share_of_atoms": 0.333, "formation_energy_eV_per_atom": -3.849, "structure_is_from": "the Materials Project"}], "energy_above_that_mixture_meV_per_atom": -17}, "notes_on_the_results": {"notes": ["Through its 6 F, Mg shares corners with 2 Mg (Mg–F–Mg 140°) and 4 Co. Through its 6 F, Co shares corners with 4 Mg and 2 Co (Co–F–Co 139°). That count leaves out Fr.", "The formation energy is relative to bcc Fr (a calculated form, as the solid has never been made), hcp Mg, Co's fitted energy and F₂'s fitted energy.", "The relaxed crystal is itself among the listed phases, one built by analogy with a form of CsMgCoF₆.", "Occupations of the d shells' natural orbitals, out of 1 for each spin, with U = 2.3 eV on Co: Co, majority 1.00 × 3, 0.99 × 2 and minority 1.00, 0.28, 0.22, 0.11, 0.10.", "The electrons with a U may settle in several states, and this is the lowest that a search found in this cell.", "The band gap is indirect, from Γ to the zone-boundary point k = (0.5, 0, 0.5). The least direct gap lies at a point near k = (0.48, 0.44, 0.53). Here k is in the reciprocal axes of the conventional cell."]}, "run_times": {"relaxation_and_ground_state": ["r²SCAN+U single point, 11 runs (18 atoms): from 23 s (45 k-points, light settings) to 2.9 min (48 k-points, spin-polarised) on 4 vCPUs (Intel Xeon), summing to 14 min.", "r²SCAN+U single point, 9 runs (spin-polarised): from 18 s (36 atoms, 24 k-points, light settings) to 76 s (36 atoms, 32 k-points, light settings) on 16 vCPUs, summing to 6.7 min.", "r²SCAN+U search for the lowest filling of the orbitals, 2 runs (18 atoms, 2×2×2 k-mesh, spin-polarised, light settings): 32 s to 12 min each on 4 vCPUs (Intel Xeon).", "r²SCAN+U relaxation, 4 runs (18 atoms): from 54 s (48 k-points, 8 steps) to 1.8 min (48 k-points, spin-polarised, 10 steps) on 16 vCPUs (Intel Xeon), summing to 5.1 min.", "r²SCAN+U single point with band energies, 4 runs (18 atoms, spin-polarised): from 16 s (3×3×3 k-mesh, bands at 14 k-points) to 1.9 min (5×5×5 k-mesh, bands at 55 k-points) on 16 vCPUs, summing to 3.7 min.", "r²SCAN+U+SOC single point with band energies (18 atoms, 3×3×3 k-mesh, bands at 14 k-points): 2.0 min on 16 vCPUs (Intel Xeon).", "Together these used 6.4 vCPU-hours."]}}